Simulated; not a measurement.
{"formula": "P4N4F8", "space_group": "P2_1/c", "property": "relaxed structure and formation energy", "method": {"name": "r²SCAN+rVV10", "program": "dft", "known_error": "On crystals of molecules or chains in our tests, it missed measured formation enthalpies by 0.07 eV per atom and volumes by 3% on average; but in 131 F-rich crystals, r²SCAN+rVV10, mostly without a U, made every volume smaller than the measured one, by 6% on average. Its competing phases and elements may have used any of our builds. Put on one zero, their energies agreed within 0.13 meV per atom in nine of ten, but about one magnetic run in fifty ended in another state."}, "notes": ["The hull is built from a list of measured and predicted phases of these elements, in the same method. Most of those were relaxed by a learned potential and then loosely by DFT, which in a few left the potential's cell as it was.", "The cohesive energy is relative to free atoms, and not to free molecules.", "A label such as P1 counts that element's sites, in the structure's order.", "The formation energy is relative to black P (measured enthalpies usually start from red P or else from white P, which lies higher), N₂ molecules and F₂ molecules.", "In a crystal of molecules, the gap in r²SCAN+rVV10 was typically 35 to 45% narrower than by G₀W₀ in our tests."], "caution": "Some of these results are doubtful; see the notes after them.", "structure": {"cell": {"a": 4.677, "b": 13.396, "c": 7.214, "beta": 108.86}, "sites": [["P", "4e", 0.0609, 0.1206, 0.189], ["P", "4e", 0.3528, 0.5713, 0.7109], ["N", "4e", 0.2155, 0.6101, 0.4987], ["N", "4e", 0.2816, 0.0333, 0.277], ["F", "4e", 0.0588, 0.6585, 0.1493], ["F", "4e", 0.2507, 0.2118, 0.1706], ["F", "4e", 0.3094, 0.6498, 0.855], ["F", "4e", 0.3009, 0.0781, 0.7392]], "relaxed_in": "r²SCAN+rVV10", "before_relaxation": {"source": "a measured one from the Crystallography Open Database", "space_group": "P2_1/c", "cell": {"a": 5.16, "b": 13.83, "c": 7.4, "beta": 109.3}, "sites": [["P", "4e", 0.0765, 0.1125, 0.1877], ["P", "4e", 0.3136, 0.5758, 0.693], ["N", "4e", 0.1562, 0.6216, 0.5003], ["N", "4e", 0.2479, 0.0223, 0.2475], ["F", "4e", 0.0384, 0.6377, 0.1531], ["F", "4e", 0.2682, 0.196, 0.2038], ["F", "4e", 0.3006, 0.6453, 0.8453], ["F", "4e", 0.379, 0.0825, 0.7792]]}}, "values": {"formation_energy_eV_per_atom": -1.96, "energy_above_hull_meV_per_atom": 0, "cohesive_energy_eV_per_atom": 4.49, "band_gap_eV": 6.01, "gap_is_direct": false, "least_direct_gap_eV": 6.26, "density_g_per_cm3": 2.58, "volume_Å3_per_atom": 13.37, "magnetic_order": "none", "dimensions_of_bonding": 0, "is_polar": false, "nearest_neighbours_Å": {"P–F": 1.53, "P–N": 1.55}, "neighbours": {"P1 and P2": "2 F at 1.53 to 1.54 Å and 2 N at 1.55 Å", "N1 and N2": "2 P at 1.55 Å (137 to 149° apart)", "F1, F2, F3 and F4": "1 P at 1.53 to 1.54 Å"}, "lowest_mixture_of_other_formulas": [{"formula": "PF5", "space_group": "P6_3/mmc", "share_of_atoms": 0.6, "formation_energy_eV_per_atom": -2.827, "structure_is_from": "the Materials Project"}, {"formula": "P3N5", "space_group": "C2/c", "share_of_atoms": 0.4, "formation_energy_eV_per_atom": -0.464, "structure_is_from": "the Materials Project"}], "energy_above_that_mixture_meV_per_atom": -79}, "measured": ["Measured at an unlisted temperature: a = 5.160 Å, b = 13.830 Å, c = 7.400 Å and β = 109.30° (The Structure of Crystals 3, 467, 1951; COD 5910159). The relaxed volume is 14.2% smaller. In the measured cell, the relaxed fractional coordinates put the farthest atom 0.42 Å from its measured place. One P atom's 2 nearest N in the measured crystal lie at a mean of 1.51 Å, and in the relaxed one the same atoms lie at a mean of 1.55 Å. Either the calculation or the measurement may be at fault, since published coordinates are often much less sure than the cell.", "Measured: density 2.2 g/cm³ (monoclinic, high-temperature form, pycnometry).", "Measured: volume 15.58 Å³/atom (diffraction)."], "notes_on_the_results": {"notes": ["DFT reaches this structure both by itself and after a learned potential has taken the relaxation's first steps. No distortion of lower symmetry was looked for, except any that an order of spins or orbitals brings, so the crystal may be unstable against one.", "Its volume ends 14% smaller and its cell's a ends 9% shorter than in the measured structure from which it began. The calculation leaves out thermal and zero-point expansion.", "Through its 2 N and 2 F, each P shares corners with 2 P (P–N–P 137 to 149°).", "The strongest bonds, judged by their lengths, form separate P₄N₄F₈ groups, and the shortest contact between those is F–F at 2.74 Å.", "Another structure of this formula, one from the Materials Project in space group Cmc2_1, whose strongest bonds, judged by their lengths, form chains, lies 3 meV per atom below the crystal, which counts as a tie, and has nearly the same volume.", "The relaxed crystal is itself among the listed phases, one from the Materials Project, and the Materials Project or the COD lists a sample in its space group.", "No moments survive from a start with parallel spins.", "The band gap is indirect, from the zone-boundary point k = (0.5, 0, 0) to Γ. The least direct gap lies at Γ. Here k is in the reciprocal axes of the conventional cell."]}, "run_times": {"relaxation_and_ground_state": ["The learned potential PET-MAD, first guess at the structure, which DFT may not use (32 atoms): 15 s on 4 vCPUs (Intel Xeon).", "r²SCAN+rVV10 single point (32 atoms, 24 k-points, spin-polarised): 10 s on 16 vCPUs (Intel Xeon).", "r²SCAN+rVV10 single point (32 atoms, 20 k-points, spin-polarised): 67 s on 4 vCPUs (AMD EPYC 7R32).", "r²SCAN+rVV10 relaxation, 4 runs (32 atoms): from 4 s (12 k-points, 2 steps) to 24 s (24 k-points, 10 steps) on 16 vCPUs, summing to 53 s.", "r²SCAN+rVV10 relaxation (32 atoms, 12 k-points, 13 steps): 32 s on 4 vCPUs (Intel Xeon 6975P-C).", "r²SCAN+rVV10 single point with band energies (32 atoms, 24 k-points, bands at 85 k-points): 12 s on 16 vCPUs (Intel Xeon 6975P-C).", "r²SCAN+rVV10 single point with band energies (32 atoms, 24 k-points, bands at 21 k-points): 3 s on one H100 GPU.", "r²SCAN+rVV10 single point with band energies (32 atoms, 24 k-points, bands at 11 k-points): 26 s on 4 vCPUs (Intel Xeon Platinum 8488C).", "Together these used 29 vCPU-minutes and 3 s of an H100."]}}